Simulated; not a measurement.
{"formula": "AgMg2InTe4", "space_group": "I-42m", "property": "point defect", "of": {"defect": "Mg on In's site"}, "method": {"name": "r²SCAN+rVV10 supercell at one k-point, searched from several starting structures in PBEsol, corrected for its size, and set against HSE06's band edges", "program": "VASP 6.6.1, with our DFT code for the band edges and the permittivity, and pydefect 0.10.1 for the correction", "known_error": "This sort of defect wasn't checked systematically, but donors' levels deeper than 0.1 eV were 0.4 eV from measured ones on average, and anion vacancies' 0.6 eV; formation energies were 0.5 eV off for Schottky and Frenkel pairs, nearly all in halides, and a like calculation of neutral oxygen vacancies was 0.8 eV off."}, "notes": ["Charges from +1 to −1 were calculated, in a supercell of 48 atoms whose images lie 12.1 Å apart. There, at one mean-value k-point, away from Γ, VASP relaxed seven defect structures with PBEsol, and then, with r²SCAN+rVV10, the best at each charge that the defect held. A relaxation stops, often at its first step in the second functional, once it is predicted to gain under 4 meV more in the first or 8 meV in the second, and that gain is counted. One that runs out of steps may have up to 50 meV left. The size correction (after Kumagai and Oba) uses a static permittivity of 8.8 to 9.1 by axis.", "Only the nearest neighbours are listed, so longer bonds may be left out.", "The remaining notes are on the crystal's structure and ground state.", "r²SCAN+rVV10 puts Cu's and Ag's filled d levels too high, so such a compound's gap is typically 0.6 to 1.1 eV too narrow, and can close.", "With spin–orbit coupling a gap in r²SCAN+rVV10 is usually too narrow, so it needn't be nearer the real one than the gap without."], "values": {"host_band_gap_eV": 2.06, "stable_charges": [0, -1], "transition_levels": [{"charges": "0/-1", "above_valence_band_eV": 0.15, "below_conduction_band_eV": 1.91, "kind": "shallow acceptor"}], "formation_energy_with_fermi_level_at_valence_band_top_eV": {"0": 1.14, "-1": 1.29}, "formation_energy_with_fermi_level_in_mid_gap_eV": 0.26, "growth_for_these_energies": {"favours_the_defect": "most", "chemical_potentials_from_elements_at_0_K_eV": {"Mg": -1.97, "In": -1.05}, "in_equilibrium_with": ["the phases into which the crystal would decompose, in its place", "solid MgTe from the Materials Project", "solid AgInTe₂ from the Materials Project", "solid Ag₂Te from the Materials Project", "solid MgTe₂ from the Materials Project"]}, "opposite_growth": {"chemical_potentials_from_elements_at_0_K_eV": {"Mg": -1.64, "In": -0.47}, "in_equilibrium_with": ["the phases into which the crystal would decompose, in its place", "elemental Ag", "solid MgTe from the Materials Project", "solid AgInTe₂ from the Materials Project", "solid MgIn₂Te₄ from the Materials Project"], "adds_to_formation_energy_eV": 0.25}}, "structure": {"cell": {"a": 6.484, "c": 12.718}, "sites": [["Ag", "2a", 0, 0, 0], ["Mg", "4d", 0, 0.5, 0.25], ["In", "2b", 0, 0, 0.5], ["Te", "8i", 0.2496, 0.2496, 0.1259]], "relaxed_in": "r²SCAN+rVV10", "starting_structure": "a calculated one from the Alexandria database"}, "ground_state": {"method": "r²SCAN+rVV10", "program": "our DFT code", "energy_above_hull_meV_per_atom": 9, "magnetic_order": "none"}, "notes_on_the_results": {"notes": ["Aligned by the mean electrostatic potential, HSE06's valence-band top lies 0.29 eV below r²SCAN+rVV10's, and its conduction-band bottom 0.13 eV above r²SCAN+rVV10's, whose gap is 1.64 eV with the supercell's settings. These values leave out spin–orbit coupling, which narrows the ground state's gap by 0.22 eV. Unless it is said below, a deep level stays put while those edges move, so its depth changes by that edge's shift.", "The level (0/−1) is shallow: no deeper state of its hole was found by a search that began in PBEsol, and a hydrogen-like model with a calculated band mass of 0.87 free-electron masses binds it by roughly 0.15 eV.", "At a charge of −1, it has 4 Te at 2.77 Å, where In had 4 Te at 2.80 Å.", "These energies put the crystal 9 meV per atom above its competing phases of other formulas, which is within the functional's error, so it is taken as level with them, which narrows the chemical potentials' range or fixes them.", "With the Fermi level less than 0.77 eV below the conduction-band bottom its energy is below zero, so it would form until it had pushed the Fermi level back."]}, "run_times": {"this_property": ["Our DFT code, r²SCAN single point, 2 runs (8 atoms): 8 s (32 k-points) and 9 s (147 k-points) on 4 vCPUs.", "Our DFT code, r²SCAN single point with band energies, 3 runs (8 atoms): from 5 s (32 k-points, bands at 3 k-points) to 9 s (32 k-points, bands at 39 k-points) on 4 vCPUs, summing to 22 s.", "Our DFT code, HSE06 single point with band energies (8 atoms, 32 k-points, bands at 1 k-point): 38 s on 16 vCPUs (AMD EPYC).", "Our DFT code, r²SCAN DFPT Γ-point phonons, permittivity and Born charges with their ground state (8 atoms, 75 k-points, 7×7×7 k-mesh for the density and further k-points of its own for the field's response): 67 s on 16 vCPUs (AMD EPYC).", "pydefect, finite-size charge corrections, 6 runs: 2 to 3 s each on 4 vCPUs, summing to 13 s.", "Its runs, timed or not, include those on the perfect crystal, and any on an element, but not those behind its hull of competing phases."]}}